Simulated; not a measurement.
{"formula": "ZrRuAs", "space_group": "P-62m", "property": "surface energy and work function", "of": {"face": "(0 0 0 1)", "terminations": ["Zr3As, with Ru3As2 at 1.96 Å beneath it as cut", "Ru3As2, with Zr3As at 1.96 Å beneath it as cut"]}, "method": {"name": "r²SCAN on a slab", "program": "dft", "known_error": "In our r²SCAN tests, work functions were 0.2 eV too low on average and up to 0.7 (37 faces of 16 crystals), and five elements' mean surface energies within 21% of measurement; compounds' are untested."}, "notes": ["The surface stress is rough: in our test on one face of a metal, it went from 0.8 to 1.9 N/m with the mesh and the thickness.", "The cut breaks 23.9 Zr–Ru (2.97 to 3.10 Å), 16.0 Zr–As (2.79 Å) and 8.0 Ru–As (2.54 Å) bonds per nm², for the two new faces together.", "The slab's two sides differ, so its energy and stress are their means, and any pair of numbers is in the order of the terminations.", "The slab is bare and stoichiometric. A learned potential (PET-OMat) chose its cut and starting positions, from which r²SCAN relaxed it, with its middle held. A reconstruction may have been missed, and no other thickness was tried."], "caution": "The crystal's structure or ground state is in some doubt; see the notes after the results.", "structure": {"cell": {"a": 6.59, "c": 3.926}, "sites": [["Zr", "3f", 0.4182, 0, 0], ["Ru", "3g", 0.7559, 0, 0.5], ["As", "1a", 0, 0, 0], ["As", "2d", "1/3", "2/3", 0.5]], "relaxed_in": "r²SCAN", "starting_structure": "a calculated one from the Materials Project", "slab": {"atoms": 27, "thickness_A": 11.8, "surface_cell": {"a": 6.59, "b": 6.59, "gamma": 120.0}}}, "values": {"mean_surface_energy_J_per_m2": 2.11, "work_function_eV": [4.03, 4.96], "mean_tensile_surface_stress_averaged_over_directions_N_per_m": 1.1, "outer_atoms_move_out_from_slab_middle_A": [{"Zr": -0.18, "As": 0.29}, {"Ru": -0.29, "As": 0.25}]}, "ground_state": {"method": "r²SCAN", "program": "dft", "energy_above_hull_meV_per_atom": 7, "magnetic_order": "none"}, "notes_on_the_results": {"notes": ["The remaining notes are on the crystal's structure and ground state.", "The crystal lies 7 meV per atom above another structure of this formula, one built by analogy with a form of ZrRuP, in space group Pnma."]}, "run_times": {"this_property": ["The learned potential PET-OMat, first guess at the structure, which DFT may not use (9 atoms): 9 s on 4 vCPUs (AMD EPYC).", "The learned potential PET-OMat, screening and relaxations of candidate slabs, 3 runs (at most 112 atoms): from 27 s (1 face) to 5.1 min (11 faces) on 16 vCPUs, summing to 7.0 min.", "r²SCAN relaxation in a fixed cell, 4 runs (cell with vacuum): from 38 s (27 atoms, 36 k-points, 5 steps) to 2.8 min (54 atoms, 25 k-points, 9 steps) on 16 vCPUs (AMD EPYC), summing to 7.3 min.", "r²SCAN single point, 5 runs: from 27 s (27 atoms, 81 k-points, cell with vacuum) to 5.4 min (54 atoms, 64 k-points, cell with vacuum) on 16 vCPUs (AMD EPYC), summing to 10 min.", "r²SCAN single point, 3 runs (9 atoms): from 36 s (1,377 k-points) to 2.2 min (1,664 k-points) on 4 vCPUs (AMD EPYC), summing to 4.8 min.", "Together these used 6.8 vCPU-hours.", "These runs were for 4 cuts of its faces together."]}}